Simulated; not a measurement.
{"reaction": "WOCl4(SMe2) → WOCl4 + Me2S", "what": "Loss of SMe2 from tetrachloro(dimethyl sulfide)oxotungsten as a neutral molecule, in the gas", "ligands": {"SMe2": "dimethyl sulfide"}, "about": "Each species is calculated as one uncharged molecule in vacuum, in its lowest form found, whatever its form in a real solid, liquid or vapour. Molecules are chosen to fill series, and some have never been made.", "series": ["Loss of L from WOCl4L as a neutral molecule, in the gas"], "method": {"program": "The DFT code, in Gaussian basis sets, with all electrons and scalar relativity (X2C).", "structures": "Shapes, conformers and spins were searched with the learned potential OrbMol-v2. The lowest few of each spin were then relaxed in PBE0-D3(BJ), which also gave the harmonic vibrations. That used x2c-TZVPPall on C and H, and the energies' basis on other atoms.", "energies": "Single points on those structures, each with a search for lower electronic states, in x2c-TZVPPall (quadruple zeta from K on) with added diffuse functions, and with no counterpoise correction. Open shells are unrestricted, and so is a singlet where that lowers it. Each species has the spin that is lowest in ωB97M-V, which is the main method. ωB97M(2) is a double hybrid.", "CCSD(T)": "On restricted Hartree–Fock orbitals, in x2c-TZVPPall, plus MP2's change on going to x2c-QZVPPall with added diffuse functions. Hf to Hg instead have cc-pwCVTZ-PP and cc-pwCVQZ-PP, with core potentials. The valence is correlated, with any shells just under it, and the rest is frozen. It isn't extrapolated to a complete basis.", "thermal_terms": "An ideal gas at 1 bar, of rigid rotors with PBE0-D3(BJ)'s unscaled harmonic vibrations. The entropy of modes under about 100 cm⁻¹ is damped by Grimme's formula. Only one conformer counts, so entropies and free energies of floppy molecules are rough. All the methods share these terms, and the spin–orbit shift.", "charges_and_bond_orders": "Intrinsic charges and spin populations come from the DFT code's own form of intrinsic atomic orbitals, and bond orders are Wiberg–Mayer indices in similar orbitals.", "spin_orbit_coupling": "Its shift is that of self-consistent two-component PBE0, in a triple-zeta basis with spin–orbit core potentials on heavy atoms. A light degenerate radical has its first-order lowering instead, and a free F, Cl or Br atom has its hydride's shift plus that lowering (an atom's from the DFT code's built-in PBE atom)."}, "check_against_measurements": "On 25 measured binding enthalpies of neutral ligands (mostly CO on transition metals, and amines and ethers on group 13), ωB97M-V is off by a mean of 13 kJ/mol (12%), and misses the marks that were set beforehand. Its changes between like molecules are 52% off, and 23 of the 27 clear ones have the right sign. The other methods' mean errors are PBE0-D3(BJ) 14% (a miss), r²SCAN-D4 17% (a miss), ωB97M(2) 27% (a miss), CCSD(T) 9.9% on 18. CCSD(T)'s leaves out 2 cases with a free Cu atom or opposed spins, withheld by a rule made after this check showed that such values can be far off.", "check_of_the_search": "Of 139 random reactions that were searched again, with 2.5 times the effort and other random starts, 0 of 263 species and 2 of 32 saddles came out over 4 kJ/mol lower. The largest fall in a barrier was 41 kJ/mol (13%). The reaction enthalpies moved by a mean of 0.1 kJ/mol (0.04%). That leaves out 1 whose repeat hadn't ended.", "products_less_reactants": {"enthalpy_at_298_K_kJ_per_mol": {"ωB97M-V": 70.7, "PBE0-D3(BJ)": 71.4, "r²SCAN-D4": 65.9, "ωB97M(2)": 76.9, "CCSD(T)": 73.1}, "agreement": "The 5 values agree on its sign. They span 11 kJ/mol, or 16% of ωB97M-V's.", "its_parts_kJ_per_mol": {"ωB97M-V electronic energy": 77.3, "spin–orbit shift": -0.4, "PBE0-D3(BJ) zero-point energy": -5.4, "heating to 298 K": -0.8}, "PBE0-D3(BJ)_entropy_at_298_K_J_per_mol_K": 160, "ωB97M-V_Gibbs_energy_at_1_bar_kJ_per_mol": {"298 K": 23, "500 K": -11, "700 K": -43}, "D3(BJ)_dispersion's_part_of_PBE0's_value_kJ_per_mol": 26.7}, "the_broken_bond_in_PBE0-D3(BJ)": {"ligand": "SMe2", "distances_Å": {"W–S": 2.885}, "bond_order": 0.24, "relaxed_force_constant_N_per_m": 43, "ligand's_intrinsic_charge_e": 0.16, "ligand's_Bader_charge_e": 0.11, "electronic_energy_to_part_the_unrelaxed_fragments_kJ_per_mol": 95, "their_relaxation_afterwards_kJ_per_mol": {"the rest": -16, "the ligand": -1}}, "ceilings_on_the_rate": {"method": "A rough ceiling, as no path was searched: the equilibrium constant, times the rate at which the two products would rejoin if every collision of hard spheres 5 Å across did so, and at most kT/h. A barrier to rejoining, a change of spin or the need to line up makes the real rate lower, perhaps by powers of ten. It's the forward rate alone, in the high-pressure limit, so a small molecule at a reactor's pressure can be far slower, and a surface far faster. The rates aren't checked against measurements, and an error of 10 kJ/mol changes one 8-fold at 300 °C. The methods share their entropies, whose error can be tenfold too, and isn't in the spread.", "200 °C": {"log10_of_the_rate_per_s": {"ωB97M-V": 10.4, "PBE0-D3(BJ)": 10.3, "r²SCAN-D4": 10.9, "ωB97M(2)": 9.7, "CCSD(T)": 10.1}, "spread_across_methods_in_powers_of_ten": 1.2, "in_ωB97M-V": {"set_by": "the products' parting", "ΔH_kJ_per_mol": 68, "log10_of_the_prefactor_of_exp(−ΔH/RT)_per_s": 17.9}}, "300 °C": {"log10_of_the_rate_per_s": {"ωB97M-V": 11.7, "PBE0-D3(BJ)": 11.7, "r²SCAN-D4": 12.2, "ωB97M(2)": 11.2, "CCSD(T)": 11.5}, "spread_across_methods_in_powers_of_ten": 1.0, "in_ωB97M-V": {"set_by": "the products' parting", "ΔH_kJ_per_mol": 66, "log10_of_the_prefactor_of_exp(−ΔH/RT)_per_s": 17.8}}, "400 °C": {"log10_of_the_rate_per_s": {"ωB97M-V": 12.7, "PBE0-D3(BJ)": 12.6, "r²SCAN-D4": 13.0, "ωB97M(2)": 12.2, "CCSD(T)": 12.5}, "spread_across_methods_in_powers_of_ten": 0.9, "in_ωB97M-V": {"set_by": "the products' parting", "ΔH_kJ_per_mol": 65, "log10_of_the_prefactor_of_exp(−ΔH/RT)_per_s": 17.7}}}, "species": [{"species": "WOCl4(SMe2)", "name": "tetrachloro(dimethyl sulfide)oxotungsten", "formula": "C2H6Cl4OSW", "spin": "singlet", "starts_relaxed": {"by the learned potential": 40, "by DFT, until clearly higher": 3}, "in_PBE0-D3(BJ)": {"bonds_to_the_centre": [{"ligand": "O", "count": 1, "distances_Å": {"W–O": 1.67}, "bond_order": 1.96, "relaxed_force_constant_N_per_m": 972, "ligand's_intrinsic_charge_e": -0.4}, {"ligand": "Cl", "count": 1, "distances_Å": {"W–Cl": 2.29}, "bond_order": 0.87, "relaxed_force_constant_N_per_m": 228, "ligand's_intrinsic_charge_e": -0.29}, {"ligand": "Cl", "count": 3, "distances_Å": {"W–Cl": 2.311}, "bond_order": 0.82, "relaxed_force_constant_N_per_m": 206, "ligand's_intrinsic_charge_e": -0.33}, {"ligand": "SMe2", "count": 1, "distances_Å": {"W–S": 2.885}, "bond_order": 0.24, "relaxed_force_constant_N_per_m": 43, "ligand's_intrinsic_charge_e": 0.16}], "angles_degrees": {"Cl–W–Cl": [88, 89, 161, 162], "Cl–W–O": [98, 99, 100], "Cl–W–S": [81], "O–W–S": [179]}, "centre's_charge_e": {"intrinsic": 1.5, "Bader": 2.67}, "dipole_moment_D": 4.5, "highest_filled_level_eV": -7.71, "orbital_gap_eV": 3.27, "zero_point_energy_kJ_per_mol": 227.4, "entropy_at_298_K_J_per_mol_K": 506, "strongest_harmonic_infrared_bands_[cm⁻¹,km/mol]": [[254, 25], [366, 274], [1055, 29], [1068, 150], [1462, 26]], "atoms_Å": "W 0.000 0.000 0.000; O 1.601 0.468 -0.072; Cl 0.082 -1.454 1.767; Cl -0.800 1.267 -1.760; Cl 0.084 -1.812 -1.417; Cl -0.786 1.612 1.442; C -3.218 -1.335 -1.552; S -2.775 -0.786 0.097; C -3.742 0.723 0.168; H -2.874 -0.620 -2.298; H -4.300 -1.456 -1.605; H -2.737 -2.296 -1.719; H -3.612 1.150 1.159; H -4.792 0.476 0.013; H -3.398 1.432 -0.584"}}, {"species": "WOCl4", "name": "tetrachlorooxotungsten", "formula": "Cl4OW", "spin": "singlet", "starts_relaxed": {"by the learned potential": 16, "by DFT, until clearly higher": 3}, "in_PBE0-D3(BJ)": {"bonds_to_the_centre": [{"ligand": "O", "count": 1, "distances_Å": {"W–O": 1.662}, "bond_order": 1.98, "relaxed_force_constant_N_per_m": 1019, "ligand's_intrinsic_charge_e": -0.4}, {"ligand": "Cl", "count": 4, "distances_Å": {"W–Cl": 2.281}, "bond_order": 0.89, "relaxed_force_constant_N_per_m": 235, "ligand's_intrinsic_charge_e": -0.28}], "angles_degrees": {"Cl–W–Cl": [87, 152], "Cl–W–O": [104]}, "centre's_charge_e": {"intrinsic": 1.54, "Bader": 2.67}, "dipole_moment_D": 0.58, "highest_filled_level_eV": -8.94, "orbital_gap_eV": 4.01, "zero_point_energy_kJ_per_mol": 23.2, "entropy_at_298_K_J_per_mol_K": 383, "strongest_harmonic_infrared_bands_[cm⁻¹,km/mol]": [[154, 31], [264, 3], [391, 299], [411, 6], [1092, 89]], "atoms_Å": "W 0.000 0.000 0.000; O -0.677 -0.722 1.335; Cl -1.793 0.533 -1.306; Cl 0.365 -1.734 -1.436; Cl 2.242 -0.050 0.422; Cl 0.086 2.213 0.551"}}, {"species": "Me2S", "name": "dimethyl sulfide", "formula": "C2H6S", "smiles": "CSC", "spin": "singlet"}], "run_times": ["search over shapes, conformers and spins, with the learned potential OrbMol-v2, 3 runs (6 to 15 atoms): 14 to 165 s each on 4 vCPUs (AMD EPYC).", "PBE0-D3(BJ) relaxations and vibrations, in the DFT code (15 atoms): 760 s on 8 vCPUs (AMD EPYC).", "single points in four functionals, with PBE0's charges and bond orders, in the DFT code (15 atoms): 205 s on 8 vCPUs (AMD EPYC).", "PBE0-D3(BJ) relaxations and vibrations, in the DFT code, 2 runs (6 to 9 atoms): 12 to 598 s each on 4 vCPUs (AMD EPYC).", "single points in four functionals, with PBE0's charges and bond orders, in the DFT code, 2 runs (6 to 9 atoms): 29 to 90 s each on 4 vCPUs (AMD EPYC).", "PBE0 single points without and with spin–orbit coupling, in the DFT code (15 atoms): 43 s on 8 vCPUs (AMD EPYC).", "CCSD(T) in a triple-zeta basis, and MP2 in a quadruple-zeta one, in the DFT code (15 atoms): 692 s on 32 vCPUs (AMD EPYC).", "PBE0 single points without and with spin–orbit coupling, in the DFT code, 2 runs (6 to 9 atoms): 4 to 12 s each on 4 vCPUs (AMD EPYC).", "CCSD(T) in a triple-zeta basis, and MP2 in a quadruple-zeta one, in the DFT code (6 atoms): 43 s on 16 vCPUs (AMD EPYC).", "CCSD(T) in a triple-zeta basis, and MP2 in a quadruple-zeta one, in the DFT code (9 atoms): 10 s on 8 vCPUs (AMD EPYC).", "PBE0-D3(BJ) single points of the two unrelaxed fragments, in the DFT code (6 atoms): 18 s on 8 vCPUs (AMD EPYC)."]}